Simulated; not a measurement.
{"series": "added N, on bare Ru(10-10)", "what_changes": "the coverage", "about": "These values are gathered from the members' own records, and the series may have further members that aren't given here. A pair of members is compared in the methods that have both. The methods disagree on it if two put it in opposite orders, each by more than any stated margin, and it's otherwise too close to tell if one is within that margin. Signs are counted likewise. A percentage is null where the mean size is within the margin. Agreement between methods doesn't show that they're right.", "quantities": [{"quantity": "the mean energy of 1/2 N₂(g) → N(surface), in eV", "methods_and_checks": ["r²SCAN+rVV10, on the lowest structures that a search on learned potentials and DFT's relaxations found. A mean or a change counts from the starting surface. RPBE and rev-vdW-DF2 are single points on the r²SCAN+rVV10 structures and lattice, and of those only rev-vdW-DF2 has dispersion. The cell keeps the untreated lattice, so a modified layer can be strained. Energies have no zero-point, thermal or spin–orbit terms, and none is a barrier. Against measurements, r²SCAN+rVV10 overbound atoms on metals by a mean 12% of their bonds (28% for halogens), where RPBE erred by 5%, and its shifts of levels were off by 38%. Both missed our marks."], "members": [{"member": "1.1 per nm², or 1/8 for each (1×1) cell of the unreconstructed face", "note": "The added atoms lie on the surface, and break none of its back bonds. Its own record lists a doubt.", "r²SCAN+rVV10": -0.77, "RPBE": -0.29, "rev-vdW-DF2": -0.75}, {"member": "2.2 per nm², or 1/4 for each (1×1) cell of the unreconstructed face", "note": "The added atoms lie on the surface, and break none of its back bonds. Its own record lists a doubt.", "r²SCAN+rVV10": -0.8, "RPBE": -0.31, "rev-vdW-DF2": -0.77}, {"member": "4.4 per nm², or 1/2 for each (1×1) cell of the unreconstructed face", "note": "The added atoms lie on the surface, and break none of its back bonds. Its own record lists a doubt.", "r²SCAN+rVV10": -0.83, "RPBE": -0.34, "rev-vdW-DF2": -0.79}, {"member": "6.5 per nm², or 3/4 for each (1×1) cell of the unreconstructed face", "note": "The added atoms lie on the surface, and break none of its back bonds. Its own record lists a doubt.", "r²SCAN+rVV10": -0.73, "RPBE": -0.23, "rev-vdW-DF2": -0.68}, {"member": "8.7 per nm², or 1 for each (1×1) cell of the unreconstructed face", "note": "The added atoms lie on the surface, and break none of its back bonds. Its own record lists a doubt.", "r²SCAN+rVV10": -0.69, "RPBE": -0.16, "rev-vdW-DF2": -0.62}, {"member": "13.1 per nm², or 3/2 for each (1×1) cell of the unreconstructed face", "note": "Back bonds broken in the cell: 32. Added atoms that lie beneath a neighbour: 4. Atoms other than H, N, O, S and halogens that lie over 1.2 Å from the starting places that they best match: 4 Ru (up to 2.6 Å; 2 lifted by over 1.5 Å, and at most 1.6). New bonds among the surface's own atoms: 10 Ru–Ru. Its own record lists a doubt.", "r²SCAN+rVV10": -0.35, "RPBE": 0.14, "rev-vdW-DF2": -0.32}, {"member": "17.4 per nm², or 2 for each (1×1) cell of the unreconstructed face", "note": "Back bonds broken in the cell: 40. Added atoms that lie beneath a neighbour: 6. Atoms other than H, N, O, S and halogens that lie over 1.2 Å from the starting places that they best match: 8 Ru (up to 2.5 Å; 2 lifted by over 1.5 Å, and at most 1.7). With so many moved, another matching of the atoms could give far fewer broken and new bonds. New bonds among the surface's own atoms: 6 Ru–Ru. Its own record lists a doubt.", "r²SCAN+rVV10": -0.18, "RPBE": 0.3, "rev-vdW-DF2": -0.13}], "agreement": {"margin": 0.03, "all methods": {"on_each_member's_sign": {"agree": 5, "disagree": 2}, "on_each_pair's_order": {"agree": 19, "disagree": 0, "too_close_to_tell": 2}}, "RPBE against r²SCAN+rVV10": {"on_each_member's_sign": {"agree": 5, "disagree": 2}, "on_each_pair's_order": {"agree": 19, "disagree": 0, "too_close_to_tell": 2}, "mean_difference": 0.494, "mean_absolute_difference_as_percent_of_the_mean_size": 79.5, "mean_absolute_difference_in_changes_between_members_as_percent_of_their_mean_size": 6.5}, "rev-vdW-DF2 against r²SCAN+rVV10": {"on_each_member's_sign": {"agree": 7, "disagree": 0}, "on_each_pair's_order": {"agree": 19, "disagree": 0, "too_close_to_tell": 2}, "mean_difference": 0.0414, "mean_absolute_difference_as_percent_of_the_mean_size": 6.7, "mean_absolute_difference_in_changes_between_members_as_percent_of_their_mean_size": 7.2}}}, {"quantity": "the change of the work function, in eV", "methods_and_checks": [{"for": ["1.1 per nm², or 1/8 for each (1×1) cell of the unreconstructed face", "2.2 per nm², or 1/4 for each (1×1) cell of the unreconstructed face", "4.4 per nm², or 1/2 for each (1×1) cell of the unreconstructed face", "6.5 per nm², or 3/4 for each (1×1) cell of the unreconstructed face", "8.7 per nm², or 1 for each (1×1) cell of the unreconstructed face"], "about": "r²SCAN+rVV10, on the lowest structures that a search on learned potentials and DFT's relaxations found. A mean or a change counts from the starting surface. RPBE and rev-vdW-DF2 are single points on the r²SCAN+rVV10 structures and lattice, and of those only rev-vdW-DF2 has dispersion. The cell keeps the untreated lattice, so a modified layer can be strained. Energies have no zero-point, thermal or spin–orbit terms, and none is a barrier. Against measurements, r²SCAN+rVV10 overbound atoms on metals by a mean 12% of their bonds (28% for halogens), where RPBE erred by 5%, and its shifts of levels were off by 38%. Both missed our marks."}, {"for": ["13.1 per nm², or 3/2 for each (1×1) cell of the unreconstructed face", "17.4 per nm², or 2 for each (1×1) cell of the unreconstructed face"], "about": "r²SCAN+rVV10, on the lowest structures that a search on learned potentials and DFT's relaxations found. A mean or a change counts from the starting surface. RPBE and rev-vdW-DF2 are single points on the r²SCAN+rVV10 structures and lattice, and of those only rev-vdW-DF2 has dispersion. The cell keeps the untreated lattice, so a modified layer can be strained. Energies have no zero-point, thermal or spin–orbit terms, and none is a barrier. Against measurements, r²SCAN+rVV10 overbound atoms on metals by a mean 12% of their bonds (28% for halogens), where RPBE erred by 5%, and its shifts of levels were off by 38%. Both missed our marks. A rebuilt layer's shift of levels depends on the structure that its search ended in, which all the methods share. In 76 such layers a second search moved it by a mean 22% (0.24 eV) in r²SCAN+rVV10, and by up to 2 eV, with a change of sign. It moved 78 plain overlayers' shifts by a mean 4%, and seven of those by 0.05 to 0.5 eV."}], "members": [{"member": "1.1 per nm², or 1/8 for each (1×1) cell of the unreconstructed face", "note": "Its own record lists a doubt.", "r²SCAN+rVV10": 0.14, "RPBE": 0.15, "rev-vdW-DF2": 0.14}, {"member": "2.2 per nm², or 1/4 for each (1×1) cell of the unreconstructed face", "note": "Its own record lists a doubt.", "r²SCAN+rVV10": 0.29, "RPBE": 0.31, "rev-vdW-DF2": 0.3}, {"member": "4.4 per nm², or 1/2 for each (1×1) cell of the unreconstructed face", "note": "Its own record lists a doubt.", "r²SCAN+rVV10": 0.59, "RPBE": 0.61, "rev-vdW-DF2": 0.59}, {"member": "6.5 per nm², or 3/4 for each (1×1) cell of the unreconstructed face", "note": "Its own record lists a doubt.", "r²SCAN+rVV10": 0.8, "RPBE": 0.8, "rev-vdW-DF2": 0.79}, {"member": "8.7 per nm², or 1 for each (1×1) cell of the unreconstructed face", "note": "Its own record lists a doubt.", "r²SCAN+rVV10": 1.01, "RPBE": 1.0, "rev-vdW-DF2": 0.97}, {"member": "13.1 per nm², or 3/2 for each (1×1) cell of the unreconstructed face", "note": "Its own record lists a doubt.", "r²SCAN+rVV10": 0.1, "RPBE": 0.13, "rev-vdW-DF2": 0.12}, {"member": "17.4 per nm², or 2 for each (1×1) cell of the unreconstructed face", "note": "Its own record lists a doubt.", "r²SCAN+rVV10": 0.54, "RPBE": 0.55, "rev-vdW-DF2": 0.52}], "agreement": {"margin": 0.03, "all methods": {"on_each_member's_sign": {"agree": 7, "disagree": 0}, "on_each_pair's_order": {"agree": 20, "disagree": 0, "too_close_to_tell": 1}}, "RPBE against r²SCAN+rVV10": {"on_each_member's_sign": {"agree": 7, "disagree": 0}, "on_each_pair's_order": {"agree": 20, "disagree": 0, "too_close_to_tell": 1}, "mean_difference": 0.0114, "mean_absolute_difference_as_percent_of_the_mean_size": 2.9, "mean_absolute_difference_in_changes_between_members_as_percent_of_their_mean_size": 3.9}, "rev-vdW-DF2 against r²SCAN+rVV10": {"on_each_member's_sign": {"agree": 7, "disagree": 0}, "on_each_pair's_order": {"agree": 20, "disagree": 0, "too_close_to_tell": 1}, "mean_difference": -0.00571, "mean_absolute_difference_as_percent_of_the_mean_size": 2.9, "mean_absolute_difference_in_changes_between_members_as_percent_of_their_mean_size": 5.7}}}, {"quantity": "the energy to take off Ru(g), in eV", "methods_and_checks": ["r²SCAN+rVV10. Each value is one local removal from the lowest structure that a search found, with ligands from within 5 Å. What stays behind was only relaxed, so a value is an upper bound, and can jump by several eV between members with the atom that was within reach and how well its hole heals. All the methods share those structures, so their agreement doesn't make such a jump a trend in etching. None has been checked against a measurement. RPBE and rev-vdW-DF2 are single points on the r²SCAN+rVV10 structures and lattice, and of those only rev-vdW-DF2 has dispersion. The cell keeps the untreated lattice, so a modified layer can be strained. Energies have no zero-point, thermal or spin–orbit terms, and none is a barrier."], "members": [{"member": "1.1 per nm², or 1/8 for each (1×1) cell of the unreconstructed face", "note": "Bonds cut: 8 Ru–Ru and 1 Ru–N. Its own record lists a doubt.", "r²SCAN+rVV10": 8.18, "RPBE": 7.14, "rev-vdW-DF2": 8.52}, {"member": "2.2 per nm², or 1/4 for each (1×1) cell of the unreconstructed face", "note": "Bonds cut: 10 Ru–Ru and 1 Ru–N. Its own record lists a doubt.", "r²SCAN+rVV10": 8.0, "RPBE": 6.94, "rev-vdW-DF2": 8.37}, {"member": "4.4 per nm², or 1/2 for each (1×1) cell of the unreconstructed face", "note": "Bonds cut: 10 Ru–Ru and 1 Ru–N. Its own record lists a doubt.", "r²SCAN+rVV10": 7.87, "RPBE": 6.84, "rev-vdW-DF2": 8.31}, {"member": "6.5 per nm², or 3/4 for each (1×1) cell of the unreconstructed face", "note": "Bonds cut: 10 Ru–Ru and 1 Ru–N. Its own record lists a doubt.", "r²SCAN+rVV10": 7.82, "RPBE": 6.79, "rev-vdW-DF2": 8.25}, {"member": "8.7 per nm², or 1 for each (1×1) cell of the unreconstructed face", "note": "Bonds cut: 10 Ru–Ru and 1 Ru–N. Its own record lists a doubt.", "r²SCAN+rVV10": 7.72, "RPBE": 6.56, "rev-vdW-DF2": 8.14}, {"member": "13.1 per nm², or 3/2 for each (1×1) cell of the unreconstructed face", "note": "Bonds cut: 11 Ru–Ru and 1 Ru–N. Its own record lists a doubt.", "r²SCAN+rVV10": 7.06, "RPBE": 6.18, "rev-vdW-DF2": 7.6}, {"member": "17.4 per nm², or 2 for each (1×1) cell of the unreconstructed face", "note": "Bonds cut: 4 Ru–Ru and 3 Ru–N. Its own record lists a doubt.", "r²SCAN+rVV10": 7.52, "RPBE": 6.81, "rev-vdW-DF2": 8.05}], "agreement": {"margin": 0.03, "all methods": {"on_each_member's_sign": {"agree": 7, "disagree": 0}, "on_each_pair's_order": {"agree": 18, "disagree": 1, "too_close_to_tell": 2}}, "RPBE against r²SCAN+rVV10": {"on_each_member's_sign": {"agree": 7, "disagree": 0}, "on_each_pair's_order": {"agree": 18, "disagree": 1, "too_close_to_tell": 2}, "mean_difference": -0.987, "mean_absolute_difference_as_percent_of_the_mean_size": 12.8, "mean_absolute_difference_in_changes_between_members_as_percent_of_their_mean_size": 38.5}, "rev-vdW-DF2 against r²SCAN+rVV10": {"on_each_member's_sign": {"agree": 7, "disagree": 0}, "on_each_pair's_order": {"agree": 21, "disagree": 0}, "mean_difference": 0.439, "mean_absolute_difference_as_percent_of_the_mean_size": 5.7, "mean_absolute_difference_in_changes_between_members_as_percent_of_their_mean_size": 21.0}}}]}